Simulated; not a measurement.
{"formula": "RbBiSiS4", "space_group": "P2_1/c", "property": "refractive index and optical absorption", "method": {"name": "r²SCAN with spin–orbit coupling, by independent particles, with the shift that would give HSE06's gap without the coupling, and without excitons, local fields or phonons", "program": "dft", "known_error": "In our tests it missed 15 measured gaps of compounds of Tl, Pb or Bi by 0.4 eV on average, mostly too low, and eight refractive indices were 4% too high."}, "notes": ["Each transition is smeared by 0.1 eV, which limits how well an onset is placed.", "The remaining notes are on the crystal's structure and ground state.", "Without spin–orbit coupling, the gap in r²SCAN+rVV10 of a compound of Pb, Bi or Po can be far wider than the real one, as it is in PbTe and Bi₂Te₃.", "With spin–orbit coupling a gap in r²SCAN+rVV10 is usually too narrow, so it needn't be nearer the real one than the gap without."], "structure": {"cell": {"a": 6.47, "b": 6.731, "c": 17.745, "beta": 108.33}, "sites": [["Rb", "4e", 0.219, 0.2534, 0.4655], ["Bi", "4e", 0.2617, 0.2051, 0.2226], ["Si", "4e", 0.2971, 0.7304, 0.8412], ["S", "4e", 0.0944, 0.7555, 0.414], ["S", "4e", 0.0978, 0.685, 0.7205], ["S", "4e", 0.4775, 0.5065, 0.1351], ["S", "4e", 0.4914, 0.509, 0.3557]], "relaxed_in": "r²SCAN+rVV10", "starting_structure": "a measured one from the Crystallography Open Database"}, "values": {"refractive_index_at_long_wavelengths": 2.53, "electronic_permittivity": 6.39, "refractive_index_at_589_nm": 2.85, "refractive_index_at_589_nm_by_polarisation": {"nearly perpendicular to the ab plane": 2.67, "along b": 2.91, "at 9° from a": 2.97}, "birefringence_at_long_wavelengths": 0.179, "birefringence_at_589_nm": 0.301, "abbe_number": null, "onset_of_direct_absorption_at_1_per_μm_eV": 2.41, "onset_above_band_gap_eV": 0.15, "onset_of_direct_absorption_at_10_per_μm_eV": 2.63, "direct_absorption_at_589_nm_per_μm": 0, "efficiency_of_an_ideal_solar_cell_0.5_μm_thick_by_direct_absorption_percent": 13.1}, "ground_state": {"method": "r²SCAN+rVV10", "program": "dft", "energy_above_hull_meV_per_atom": 0, "magnetic_order": "none"}, "notes_on_the_results": {"notes": ["Every transition is moved up by 0.47 eV, which without the coupling would make the least direct gap 2.86 eV, as in HSE06. The coupling narrows r²SCAN's least direct gap by 0.45 eV, to 1.94 eV, which the shift makes 2.41 eV. It narrows r²SCAN's band gap by 0.46 eV, and the same change turns the 2.71 eV in HSE06 into 2.26 eV.", "The polarisations' onsets lie close together: their spread, from where one reaches 1 per μm to where all do, is 0.02 eV.", "Up to 9 eV, the mean ε₂, smoothed by 0.1 eV, has peaks of 6.4 at 3.2 eV, 6.3 at 5.0 eV and 6.1 at 7.2 eV.", "The mean index rises by 0.5024 from 656 to 486 nm, for an Abbe number of 3.7, which doesn't count, since the crystal absorbs at or near those wavelengths.", "Sunlight (AM1.5G) offers 9.7 mA/cm² above the band gap of 2.26 eV, of which a film 500 nm thick on a mirror, with no reflection at its front, absorbs 7.3 by direct transitions. With only the radiative loss of a perfect absorber with that gap, a film's efficiency would be 13.1%.", "Without the coupling, by the same functional and shift, absorption would reach 1 per μm at 3.01 eV, which is 0.30 eV above its band gap of 2.71 eV; the spread between polarisations would be 0.40 eV; the index at 589 nm would be 2.64; the Abbe number would be 9.5; a film's efficiency would be 4.4%."]}, "run_times": {"this_property": ["r²SCAN single point (28 atoms, 18 k-points): 25 s on 4 vCPUs (AMD EPYC).", "r²SCAN single point (28 atoms, 60 k-points): 14 s on 16 vCPUs (AMD EPYC).", "r²SCAN single point with band energies, 3 runs (28 atoms, 18 k-points): from 12 s (bands at 15 k-points) to 27 s (bands at 58 k-points) on 16 vCPUs (AMD EPYC), summing to 53 s.", "HSE06 single point with band energies (28 atoms, 18 k-points, bands at 7 k-points): 48 s on 32 vCPUs (AMD EPYC).", "r²SCAN+SOC single point with band energies (28 atoms, 18 k-points, with a search for the band edges over many further k-points): 36 s on 16 vCPUs (AMD EPYC).", "r²SCAN+SOC single point with independent-particle optics (28 atoms, 36 k-points, 288-point k-mesh for the optics, 264 empty bands): 55 min on 32 vCPUs (AMD EPYC).", "r²SCAN single point with independent-particle optics, 2 runs (28 atoms, 132 empty bands): 4.4 min (36 k-points, 288-point k-mesh for the optics) and 7.3 min (30 k-points, k·p interpolation between the k-points) on 16 vCPUs (AMD EPYC).", "Together these used 34 vCPU-hours."]}}